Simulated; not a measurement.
{"formula": "Cr3Ni7", "space_group": "C2/m", "property": "magnetic ground state among collinear orders", "method": {"name": "r²SCAN", "program": "dft", "known_error": "On metals of V to Ni other than oxides and halides in our tests, it told rightly whether a magnet has a net moment or is an antiferromagnet in 82 of 96, made strong magnets' net moments 14% too large on average, and gave moments to 13 of 22 that have no magnetic order. Its competing phases and elements may have used any of our builds. Put on one zero, their energies agreed within 0.13 meV per atom in nine of ten, but about one magnetic run in fifty ended in another state."}, "notes": ["The moments are spins alone, and a site's is that within a sphere whose radius is about 0.4 of its atom's shortest bond.", "A label such as Cr1 counts that element's sites, in the structure's order.", "r²SCAN puts the magnetic metals Cr, Fe and Co too low in energy beside many of their compounds, so one that has been made can seem unstable, most of all where that element is among its competing phases.", "Plain r²SCAN's moments in the antiferromagnetic metals that we tested were about right where the measured ones are large, but 1 to 2 μB too high where those are about 2 μB or less. Plain r²SCAN also gives moments, small or large, to many metals that have no magnetic order."], "caution": "Some of these results are doubtful; see the notes after them.", "structure": {"cell": {"a": 12.777, "b": 3.526, "c": 5.02, "beta": 100.74}, "sites": [["Cr", "2a", 0, 0, 0], ["Cr", "4i", 0.199, 0, 0.6038], ["Ni", "2c", 0, 0, 0.5], ["Ni", "4i", 0.1997, 0, 0.0986], ["Ni", "4i", 0.4012, 0, 0.1992], ["Ni", "4i", 0.4006, 0, 0.7003]], "relaxed_in": "r²SCAN", "starting_structure": "a calculated one from the Alexandria database"}, "values": {"magnetic_order": "antiferromagnetic", "kind_of_order_is_decided_in_this_method": true, "net_moment_μB_per_formula_unit": 0.0, "site_moments_μB": {"Cr1": [2.49, -2.49], "Cr2": [2.54, -2.54], "Ni1": [0.09, -0.09], "Ni2": [0.06, -0.06], "Ni3": [0.08, -0.08], "Ni4": [0.14, -0.14]}, "list_of_orders": [{"order": "the ground state's order (spins opposed in all of the Cr2–Cr2 pairs at 2.65 Å, none of the Cr1–Cr2 pairs at 3.49 Å and none at 3.51 Å)", "energy_meV_per_magnetic_atom": -118}, {"order": "spins opposed in half of the Cr2–Cr2 pairs at 2.65 Å, all of the Cr1–Cr2 pairs at 3.49 Å and all at 3.51 Å", "energy_meV_per_magnetic_atom": -69}, {"order": "spins opposed in all of the Cr2–Cr2 pairs at 2.65 Å, half of the Cr1–Cr2 pairs at 3.49 Å and half at 3.51 Å", "energy_meV_per_magnetic_atom": -55}, {"order": "parallel spins", "energy_meV_per_magnetic_atom": 0}]}, "ground_state": {"method": "r²SCAN", "program": "dft", "energy_above_hull_meV_per_atom": 33}, "notes_on_the_results": {"notes": ["By their coarse meshes of k-points, the list's energies can be several meV off.", "Spins are opposed in all of the Cr2–Cr2 pairs at 2.53 Å and in none of the Cr1–Cr2 pairs at 3.51 Å. The spins form alternating (010) layers, 1.8 Å apart.", "This is the lowest state found from 14 collinear starts. The list's distances and energies, per Cr, are from rougher runs with fewer k-points, on the structure relaxed from parallel spins. With the two compared states relaxed and with the full k-points, this state lies 139 meV per Cr below parallel spins. The list leaves out further states, from −18.4 up."]}}